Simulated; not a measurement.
{"formula": "Ba3RuO6", "space_group": "P2_1/c", "property": "effective masses", "method": {"name": "r²SCAN without spin–orbit coupling or phonons, as the bare bands' conductivity masses, averaged over each edge's carriers at 300 K", "program": "The DFT code and BoltzTraP2 26.3.1", "known_error": "We have no test on magnets or on bands as narrow as its electrons' and holes', whose masses depend strongly on the functional, and whose real carriers often hop as small polarons."}, "notes": ["A carrier's mass is the harmonic mean over directions.", "The distance to the next band is the least at one k-point, among the states within 0.1 eV of the edge.", "The moments are held in their order, which a real crystal may have lost at 300 K. Another order, even of nearly the same energy, can halve or double a heavy mass.", "Values are capped at 50 mₑ. A heavier mass is only rough, and the interpolation's noise can make it far too light.", "The remaining notes are on the crystal's structure and ground state.", "r²SCAN can choose the wrong magnetic order, or give one to a crystal that really has none."], "caution": "Some of these results are doubtful; see the notes after them.", "structure": {"cell": {"a": 6.272, "b": 6.115, "c": 10.46, "beta": 123.67}, "sites": [["Ba", "2a", 0, 0, 0], ["Ba", "4e", 0.2732, 0.0251, 0.7568], ["Ru", "2d", 0.5, 0, 0.5], ["O", "4e", 0.2069, 0.0136, 0.294], ["O", "4e", 0.324, 0.7034, 0.0553], ["O", "4e", 0.3666, 0.2403, 0.553]], "relaxed_in": "r²SCAN", "starting_structure": "a calculated one from the Alexandria database"}, "values": {"electron_mass_mₑ": 5.9, "electron_masses_by_direction_mₑ": {"along c": 2.9, "along b": 6.2, "normal to the bc plane": "over 50"}, "electron_density_of_states_mass_mₑ": 7.4, "effective_density_of_conduction_states_at_300_K_per_cm3": 5e+20, "distance_to_the_next_conduction_band_of_its_spin_eV": 0.0, "hole_mass_mₑ": 8.5, "hole_masses_by_direction_mₑ": {"along b": 4.5, "along c": 8.4, "normal to the bc plane": "over 50"}, "hole_density_of_states_mass_mₑ": 11, "effective_density_of_valence_states_at_300_K_per_cm3": 9.1e+20, "distance_to_the_next_valence_band_of_its_spin_eV": 0.0}, "ground_state": {"method": "r²SCAN", "program": "dft", "energy_above_hull_meV_per_atom": 57, "magnetic_order": "antiferromagnetic"}, "notes_on_the_results": {"notes": ["Electrons: 2.92 mₑ along c, 6.23 along b and 110 normal to the bc plane, with a harmonic mean of 5.86. Their density-of-states mass, with all bands and valleys, is 7.35 mₑ. At the edge's own wavevector, the next band of its spin lies 0.01 eV higher. Among the states within 0.1 eV of the edge, that vertical distance falls to zero.", "Holes: 4.54 mₑ along b, 8.41 along c and 85 normal to the bc plane, with a harmonic mean of 8.54. Their density-of-states mass, with all bands and valleys, is 10.9 mₑ. At the edge's own wavevector, the next band of its spin lies 0.11 eV lower. Among the states within 0.1 eV of the edge, that vertical distance falls to zero.", "HSE06 puts a band edge in another valley, so the masses may differ from these.", "The gap of these bands, 0.14 eV, is well under HSE06's, 1.36, but HSE06 can overstate the gaps of such compounds, so either may be the nearer.", "The real crystal may be a metal, without these band edges.", "The magnetic cell is twice as large as the crystal's primitive cell. That folds the bands, so the next band can be the same one, brought from another wavevector.", "A check of the slopes at some points suggests that the interpolation makes the holes about 7% too light.", "The remaining notes are on the crystal's structure and ground state.", "Without a U, the gap in r²SCAN of a compound with moments on an open d shell can be several times too narrow.", "The ground state leaves out spin–orbit coupling, which is strong on Ru, and can change or remove the moments, and with them the order and any gap."]}, "run_times": {"this_property": ["r²SCAN single point with band energies, 6 runs (40 atoms, 140 k-points, spin-polarised): from 47 s (bands at 2 k-points) to 3.9 min (bands at 320 k-points) on 16 vCPUs, summing to 17 min.", "BoltzTraP2, band interpolation and Boltzmann transport (40 atoms, 12 bands, 451 irreducible k-points): 4 s on 4 vCPUs (Intel Xeon).", "Together these used 4.5 vCPU-hours."]}}